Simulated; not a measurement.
{"formula": "InTiVF6", "space_group": "C2/c", "property": "refractive index and optical absorption", "method": {"name": "r²SCAN+U by independent particles, moved to HSE06's gap, without excitons, local fields, phonons or spin–orbit coupling", "program": "dft", "known_error": "We have no test on magnets, and in our tests on 54 other crystals with direct gaps over 1.2 eV, it missed the refractive index measured below the gap by 3% on average."}, "notes": ["In a magnet one shift for all transitions is crude, and those within an ion's own shell, which colour many such crystals, are missing.", "Spin–orbit coupling, which is left out, may change the gap and this spectrum.", "The onsets share the error of HSE06's gap. In our tests on 44 magnetic insulators of 3d metals, HSE06 missed the measured gap, mostly an edge of absorption, by 0.7 eV on average, and was usually too wide.", "The remaining notes are on the crystal's structure and ground state.", "The crystal's structure is within 0.1 Å of space group P-31c.", "In our tests on five chlorides and bromides, the gap in r²SCAN with a U was up to 1.5 eV too narrow. We have tested no fluoride, whose gap may be several eV too narrow.", "r²SCAN+U can choose the wrong magnetic order, or give one to a crystal that really has none.", "With a U, an order of the d orbitals can distort a crystal far more than it really does."], "caution": "Some of these results are doubtful; see the notes after them.", "structure": {"cell": {"a": 5.479, "b": 9.568, "c": 11.656, "beta": 90.37}, "sites": [["In", "4a", 0, 0, 0], ["Ti", "4e", 0, 0.3359, 0.25], ["V", "4e", 0, 0.6692, 0.25], ["F", "8f", 0.1275, 0.4949, 0.1596], ["F", "8f", 0.1704, 0.191, 0.1597], ["F", "8f", 0.1913, 0.1818, 0.6567]], "relaxed_in": "r²SCAN+U (U = 1.4 eV on Ti and 1 eV on V)", "starting_structure": "a calculated one from the Alexandria database"}, "values": {"refractive_index_at_long_wavelengths": 1.61, "electronic_permittivity": 2.6, "refractive_index_at_589_nm": 1.65, "refractive_index_at_589_nm_by_polarisation": {"nearly perpendicular to the ab plane": 1.62, "along b": 1.65, "at 4° from a": 1.67}, "birefringence_at_long_wavelengths": 0.028, "birefringence_at_589_nm": 0.046, "abbe_number": 16, "onset_of_direct_absorption_at_1_per_μm_eV": 2.81, "onset_above_band_gap_eV": 0.02, "onset_of_direct_absorption_at_10_per_μm_eV": 4.98, "direct_absorption_at_589_nm_per_μm": 0, "efficiency_of_an_ideal_solar_cell_0.5_μm_thick_by_direct_absorption_percent": 2.8}, "ground_state": {"method": "r²SCAN+U", "program": "dft", "energy_above_hull_meV_per_atom": 75, "magnetic_order": "antiferromagnetic"}, "notes_on_the_results": {"notes": ["Every transition is moved up by 1.24 eV, which makes the least direct gap 2.79 eV, as in HSE06. That is also its band gap.", "The transition across r²SCAN+U's least direct gap is forbidden or nearly so: its Kane energy 2|p|²/m is under 0.01 eV. No transition at that point up to 3.0 eV higher has a mean Kane energy of 1 eV.", "Some polarisation reaches 1 per μm at 2.80 eV, but from 2.99 to 3.52 eV none does, and only at 4.43 eV do they all. The first polarisation lies at 12° from a and the last at 12° from c, 90° apart. In between, the strongest absorption falls back to 0.00 per μm, at 3.12 eV.", "Up to 10 eV, the mean ε₂, smoothed by 0.1 eV, has 5 peaks, of which the lowest in energy and the most prominent are 0.38 at 2.9 eV, 0.77 at 5.0 eV, 2.9 at 6.9 eV and 1.4 at 9.3 eV.", "Sunlight (AM1.5G) offers 3.1 mA/cm² above the band gap of 2.79 eV, of which a film 500 nm thick on a mirror, with no reflection at its front, absorbs 1.3. With only the radiative loss of a perfect absorber with that gap, a film's efficiency would be 2.8%.", "A weaker band lies below the main absorption, and the onset at 1 per μm may be either's.", "The remaining notes are on the crystal's structure and ground state.", "The crystal's relaxation began in space group P-31c with 18 atoms in the primitive cell, and didn't keep that symmetry."]}, "run_times": {"this_property": ["HSE06 single point with band energies (36 atoms, 18 k-points, bands at 6 k-points, spin-polarised): 65 s on 32 vCPUs (AMD EPYC).", "r²SCAN+U single point with independent-particle optics (36 atoms, 64 k-points, 323 bands, k·p interpolation between the k-points, spin-polarised): 3.1 min on 16 vCPUs (AMD EPYC).", "r²SCAN+U single point with independent-particle optics (36 atoms, 64 k-points, 1 k-point for the optics, 94 empty bands, spin-polarised): 1.7 min on 16 vCPUs (AMD EPYC).", "Together these used 1.9 vCPU-hours."]}}